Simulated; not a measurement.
{"formula": "Rb3Sc2Cl9", "space_group": "R-3c", "property": "surface energy and band edges", "of": {"face": "(1 0 -1 1)", "termination": "Cl (out of RbCl3), with RbCl2 (out of RbCl3) at 1.55 Å, Sc at 2.12 Å, Cl at 2.92 Å, RbCl at 3.02 Å, Cl at 3.13 Å, Sc at 3.92 Å, RbCl3 at 4.51 Å, RbCl3 at 6.08 Å and Sc at 6.67 Å beneath it as cut"}, "method": {"name": "r²SCAN+rVV10 on a slab, with HSE06 for the band edges that are marked so", "program": "dft", "known_error": "In our tests on ten faces, ionisation energies were on average 0.4 eV off in HSE06 and 0.8 in r²SCAN, and up to 1.1 and 1.7 too low (MgO), and seven faces' affinities 0.3 and 0.4 eV off on average, and up to 0.9 and 1.2; the surface energy is untested."}, "notes": ["The cut isn't flat, but goes round some atoms.", "The cut breaks 21.4 Rb–Cl (3.49 to 3.62 Å) bonds per nm², for the two new faces together.", "The slab is bare and stoichiometric. A learned potential (PET-OMat) chose its cut and starting positions, from which r²SCAN+rVV10 relaxed it, with its middle held. A reconstruction may have been missed.", "The remaining notes are on the crystal's structure and ground state.", "The gap of a halide in r²SCAN+rVV10 is typically 25 to 35% too narrow, by our tests."], "values": {"surface_energy_J_per_m2": 0.24, "ionisation_energy_eV": 7.76, "electron_affinity_eV": 3.54, "ionisation_energy_hse06_eV": 8.36, "electron_affinity_hse06_eV": 3.05, "gap_at_face_eV": 4.23, "tensile_surface_stress_averaged_over_directions_N_per_m": 0.2, "outer_atoms_move_out_from_slab_middle_A": {"Cl": -0.02}}, "structure": {"cell": {"a": 12.278, "c": 17.531}, "sites": [["Rb", "18e", 0.3388, 0, 0.25], ["Sc", "12c", 0, 0, 0.1509], ["Cl", "18e", 0.8431, 0, 0.25], ["Cl", "36f", 0.005, 0.1746, 0.4131]], "relaxed_in": "r²SCAN+rVV10", "starting_structure": "a calculated one from the Materials Cloud three-dimensional crystals database, as copied in the data set Massive Atomic Diversity", "slab": {"atoms": 84, "thickness_A": 27.3, "surface_cell": {"a": 9.19, "b": 9.19, "gamma": 96.1}}}, "ground_state": {"method": "r²SCAN+rVV10", "program": "dft", "energy_above_hull_meV_per_atom": 0, "magnetic_order": "none"}, "run_times": {"this_property": ["The learned potential PET-OMat, first guess at the structure, which DFT may not use (28 atoms): 10 s on 4 vCPUs (AMD EPYC).", "The learned potential PET-OMat, screening and relaxations of candidate slabs, 3 runs (at most 128 atoms): from 93 s (1 face) to 8.8 min (13 faces) on 16 vCPUs (Intel Xeon), summing to 12 min.", "r²SCAN+rVV10 relaxation in a fixed cell, 6 runs (4 k-points, cell with vacuum): from 31 s (56 atoms, 5 steps) to 51 s (84 atoms, 4 steps) on 16 vCPUs, summing to 4.3 min.", "r²SCAN+rVV10 single point, 9 runs (cell with vacuum): from 15 s (56 atoms, 2 k-points) to 50 s (84 atoms, 9 k-points) on 16 vCPUs (AMD EPYC), summing to 4.1 min.", "r²SCAN+rVV10 single point, 3 runs (28 atoms): from 14 s (3×3×3 k-mesh) to 32 s (24 k-points) on 4 vCPUs (AMD EPYC), summing to 78 s.", "r²SCAN+rVV10 single point with band energies, 4 runs: from 7 s (28 atoms, 3×3×3 k-mesh, bands at 1 k-point) to 1.9 min (84 atoms, 6 k-points, bands at 14 k-points, cell with vacuum) on 16 vCPUs (AMD EPYC), summing to 5.0 min.", "r²SCAN+rVV10 single point with band energies (28 atoms, 2×2×2 k-mesh, bands at 1 k-point): 15 s on 4 vCPUs (AMD EPYC).", "HSE06 single point with band energies (28 atoms, 2×2×2 k-mesh, bands at 2 k-points): 34 s on 16 vCPUs (AMD EPYC).", "HSE06 single point, 3 runs (56 atoms, cell with vacuum): from 71 s (2 k-points) to 2.2 min (4 k-points) on 16 vCPUs (AMD EPYC), summing to 4.6 min.", "Together these used 8.3 vCPU-hours.", "These runs were for 3 cuts of its faces together."]}}